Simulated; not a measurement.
{"formula": "Ba3Sr4(BO3)3F5", "space_group": "P6_3mc", "property": "band gap", "method": {"name": "HSE06, without phonons or spin–orbit coupling, but for the values that name the coupling", "program": "dft"}, "caution": "The crystal's structure or ground state is in some doubt; see the notes after the results.", "values": {"band_gap_eV": 6.19, "gap_type": "indirect, but nearly direct", "valence_top_at": "M", "conduction_bottom_at": "Γ", "least_direct_gap_eV": 6.2, "least_direct_gap_at": "Γ", "band_gap_with_spin_orbit_eV": 6.19}, "structure": {"cell": {"a": 10.732, "c": 7.048}, "sites": [["Ba", "6c", 0.1409, 0.8591, 0], ["Sr", "2b", "1/3", "2/3", 0.2306], ["Sr", "6c", 0.4642, 0.5358, 0.6581], ["B", "6c", 0.1889, 0.8111, 0.4383], ["O", "6c", 0.1657, 0.8343, 0.6241], ["O", "12d", 0.0906, 0.402, 0.3444], ["F", "2a", 0, 0, 0.3993], ["F", "2b", "1/3", "2/3", 0.579], ["F", "6c", 0.4223, 0.5777, -0.0169]], "relaxed_in": "r²SCAN", "starting_structure": "a measured one from the Crystallography Open Database"}, "ground_state": {"method": "r²SCAN", "program": "dft", "energy_above_hull_meV_per_atom": 0, "band_gap_eV": 5.05, "magnetic_order": "none"}, "notes_on_the_results": {"notes": ["Spin–orbit coupling doesn't change the gap in r²SCAN on this structure, and so is taken not to change HSE06's.", "The remaining notes are on the crystal's structure and ground state.", "The crystal's relaxation moved far from the starting structure."], "on_the_method": {"known_error": "In our tests on 19 crystals other than halides to which it gave over 6 eV, HSE06 missed the measured gap, mostly an edge of absorption, by 0.65 eV on average, and was usually too narrow."}}, "run_times": {"this_property": ["HSE06 single point with band energies (48 atoms, 12 k-points, bands at 4 k-points): 2.1 min on 16 vCPUs (AMD EPYC).", "r²SCAN+SOC single point with band energies (48 atoms, 36 k-points, with a search for the band edges over many further k-points): 3.9 min on 16 vCPUs (AMD EPYC).", "Together these used 97 vCPU-minutes.", "Of these, the runs added for a study of the band edges with spin–orbit coupling (methods run: r²SCAN+SOC) used 62 vCPU-minutes.", "A calculation may also rest on runs that weren't added for it."]}}